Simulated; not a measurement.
{"formula": "InVO4", "space_group": "I4_1/amd", "property": "large polarons", "method": {"name": "r²SCAN, by Fröhlich's model and Feynman's solution of it, from the band masses, the Born charges and the vibrations at Γ", "program": "dft", "known_error": "In our tests on six simple semiconductors and halides, the electrons' coupling lay within 20% of the value that follows from measurements in five (listed by Devreese, arXiv:cond-mat/0004497) and was half of it in CuCl (whose measured phonon we took from memory), and holes, edges of d or f bands and compounds of Pb, Bi or Po weren't tested."}, "notes": ["Spin–orbit coupling is left out. Where an edge is made of the levels of In, other than s levels, it can change that carrier's mass severalfold, and the other values change with the mass.", "Masses are in electron masses, at the polar phonons' energy from each band edge, and α is the Fröhlich coupling. The model leaves out short-range forces, which can trap a carrier whatever its α.", "The remaining notes are on the crystal's structure and ground state.", "In our tests on thirteen oxides of pentavalent V, the gap in r²SCAN was from 13% narrower than the measured one to 30% wider, and more often wider."], "caution": "Some of these results are doubtful; see the notes after them.", "values": {"electron_frohlich_coupling": 5.42, "electron_polaron_binding_meV": 324, "electron_polaron_mass_m_e": null, "hole_frohlich_coupling": 5.63, "hole_polaron_binding_meV": null, "hole_polaron_mass_m_e": null, "mean_longitudinal_polar_phonon_meV": 55}, "structure": {"origin_choice": 2, "cell": {"a": 6.807, "c": 6.33}, "sites": [["In", "4a", 0, 0.75, 0.125], ["V", "4b", 0, 0.25, 0.375], ["O", "16h", 0, 0.0551, 0.2051]], "relaxed_in": "r²SCAN", "starting_structure": "a calculated one from the Open Quantum Materials Database"}, "ground_state": {"method": "r²SCAN", "program": "dft", "energy_above_hull_meV_per_atom": 61, "magnetic_order": "none"}, "notes_on_the_results": {"notes": ["ε∞ is 4.44 and ε₀ is 20.3, and 1/ε∞ − 1/ε₀, as a mean over directions, is 0.164. The longitudinal polar modes that screen most lie between 23 and 118 meV. One mean stands for them only roughly.", "Electrons, at Γ: the conductivity mass is 3.9, and α uses ⟨√m⟩² = 4.0. Summed over the polar modes, α is 5.42, and with a mean phonon of 55 meV the length √(ħ/2mω) is 4.2 Å. The polaron is bound by 324 meV, and its mass is 23. With the band's anisotropy, the coupling is taken to add to the polaron's mass as α = 5.79 would in a round band. The polaron's mass counts as no value, since at so strong a coupling it rises steeply with any error in α, and the carrier may trap itself.", "Holes, at Γ: the conductivity mass is 4.1, and α uses ⟨√m⟩² = 4.2. Summed over the polar modes, α is 5.63, and with a mean phonon of 55 meV the length √(ħ/2mω) is 4.1 Å. The polaron is bound by 340 meV, and its mass is 22. The polaron's binding and mass count as no value, since so strongly coupled a carrier may well trap itself and hop, which a large polaron's model doesn't describe.", "The remaining notes are on the crystal's structure and ground state.", "The crystal lies 61 meV per atom above another structure of this formula, a measured one (COD 2106117) in space group Cmcm."]}, "run_times": {"this_property": ["r²SCAN DFPT Γ-point phonons, permittivity and Born charges with their ground state (12 atoms, 4×4×4 k-mesh, further k-points of its own for the field's response): 20 s on 16 vCPUs (Intel Xeon).", "r²SCAN single point with band energies (12 atoms, 4×4×4 k-mesh, bands at 49 k-points): 10 s on 4 vCPUs (Intel Xeon).", "Together these used 6.0 vCPU-minutes."]}}